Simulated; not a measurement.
{"formula": "PdF2", "space_group": "P3_121", "property": "band gap", "method": {"name": "HSE06, without phonons or spin–orbit coupling, but for the values that name the coupling", "program": "dft", "known_error": "We have no test on such crystals, and in our tests on nine compounds of Pd, Pt or Ir without moments, none an oxide, fluoride or chloride, HSE06 missed the measured gap by 0.3 eV on average, either way."}, "notes": ["If this gap lies between the filled and the empty d levels of Pd, excitations within that shell can absorb light far below it.", "HSE06's band edges were sought on its k-mesh, at points where the ground state's bands lie at or near their edges, and where its own levels pointed to a narrower gap. So a place that symmetry doesn't fix is usually taken from those bands, and is only rough.", "Coordinates of k are in the reciprocal axes of the conventional cell."], "caution": "The crystal's structure or ground state is in some doubt; see the notes after the results.", "structure": {"cell": {"a": 4.474, "c": 7.897}, "sites": [["Pd", "3a", 0.4397, 0, "1/3"], ["F", "6c", 0.2045, 0.5332, 0.4368]], "relaxed_in": "r²SCAN", "starting_structure": "a calculated one from the Open Quantum Materials Database"}, "values": {"band_gap_eV": 2.83, "gap_type": "indirect", "valence_top_at": "L", "conduction_bottom_at": "A", "least_direct_gap_eV": 3.0, "least_direct_gap_at": "near k = (0.17, 0, 0.5)", "band_gap_with_spin_orbit_eV": 2.8}, "ground_state": {"method": "r²SCAN", "program": "dft", "energy_above_hull_meV_per_atom": 83, "band_gap_eV": 1.06, "magnetic_order": "none"}, "notes_on_the_results": {"notes": ["The gap with spin–orbit coupling is HSE06's, less the 0.03 eV that the coupling takes from the gap in r²SCAN on this structure.", "The remaining notes are on the crystal's structure and ground state.", "The crystal lies 83 meV per atom above another structure of this formula, a measured one (COD 1008246) in space group Pa-3.", "Another structure of this formula, a measured one (COD 2310524) in space group P4_2/mnm, lies 81 meV per atom below the crystal."]}, "run_times": {"this_property": ["HSE06 single point with band energies (9 atoms, 144 k-points, bands at 2 k-points): 39 s on 16 vCPUs (Intel Xeon).", "r²SCAN+SOC single point with band energies (9 atoms, 75 k-points, with a search for the band edges over many further k-points): 10 s on 16 vCPUs (AMD EPYC).", "Together these used 13 vCPU-minutes.", "Of these, the runs added for a study of the band edges with spin–orbit coupling (methods run: r²SCAN+SOC) used 2.7 vCPU-minutes.", "A calculation may also rest on runs that weren't added for it."]}}